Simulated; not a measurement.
{"formula": "PbPo", "space_group": "Fm-3m", "property": "Seebeck coefficient against doping and temperature", "of": {"carriers": "holes"}, "method": {"name": "Boltzmann equation at a constant relaxation time, on HSE06's bands with spin–orbit coupling, as our own script fitted them to its levels and r²SCAN's", "program": "The DFT code and BoltzTraP2 26.3.1", "known_error": "In our tests on five undoped semimetals at 300 K, it had the wrong sign in two, and missed the measured coefficients by 8 to 79 μV/K, while it gave another, Fe₂VAl, a false gap of about 1 eV. In later tests with the DFT code on ScAs and WSi₂, whose bands overlap by over 1 eV, it had the right signs, and missed their small coefficients by up to 7 μV/K. In our tests on 16 doped crystals with gaps under 1 eV in r²SCAN, it missed 66 measured coefficients by 20 μV/K in the median, and nine in ten by under 70."}, "notes": ["BoltzTraP2 interpolated the bands from 434 k-points that symmetry leaves distinct, and misses further points near the edges by about 1 meV.", "Each mass is that of one parabolic band with as many holes and the same conductivity or Seebeck coefficient. Those are of the holes alone, and count the undoped crystal's own among them.", "While one sign of carrier conducts, the coefficient depends on how the relaxation time changes with energy, and not on its length. The second set of values has scattering in proportion to the density of states, which in doped crystals missed measurements by more, nearly always falling short, and sometimes had the wrong sign. Among undoped semimetals it had the measured sign in CoSi, NbP, NbAs, TaAs and ScAs, but on r²SCAN's bands not in Fe₂VAl.", "Doping only moves the Fermi level in the static crystal's bands, which is crude at 10²¹ per cm³. Phonon drag and polarons are left out, and whether the crystal can be so doped or so heated isn't calculated.", "The remaining notes are on the crystal's structure and ground state.", "Rough estimates, from structures that learned potentials relaxed, put some other structures of this formula higher, and DFT didn't calculate them.", "Nearly all the compounds of Po from which the hull is built are copies of like elements' compounds, so a missing competing phase is likelier than usual.", "Without spin–orbit coupling, the gap in r²SCAN+rVV10 of a compound of Pb, Bi or Po can be far wider than the real one, as it is in PbTe and Bi₂Te₃.", "With spin–orbit coupling a gap in r²SCAN+rVV10 is usually too narrow, so it needn't be nearer the real one than the gap without."], "caution": "Some of these results are doubtful; see the notes after them.", "values": {"net_doping_per_cm3": [1e+18, 1e+19, 1e+20, 1e+21], "seebeck_coefficient_microvolt_per_K": {"300 K": [68, 91, 104, 29], "600 K": [56, 67, 122, 60], "900 K": [41, 47, 93, 86]}, "seebeck_coefficient_with_scattering_by_density_of_states_microvolt_per_K": {"300 K": [28, 44, 55, -12], "600 K": [3, 9, 45, -6], "900 K": [-9, -7, 14, 8]}, "conductivity_over_relaxation_time_1e18_per_ohm_m_s": {"300 K": [15, 16, 44, 240], "600 K": [33, 34, 49, 220], "900 K": [54, 55, 63, 200]}, "undoped_seebeck_coefficient_microvolt_per_K": {"300 K": 65, "600 K": 55, "900 K": 40}, "undoped_seebeck_coefficient_with_scattering_by_density_of_states_microvolt_per_K": {"300 K": 26, "600 K": 2, "900 K": -10}, "undoped_conductivity_over_relaxation_time_1e18_per_ohm_m_s": {"300 K": 15, "600 K": 33, "900 K": 54}, "undoped_carriers_of_each_sign_per_cm3": {"300 K": 1.9e+19, "600 K": 5.1e+19, "900 K": 9.9e+19}, "fermi_level_below_the_valence_band_top_eV": {"300 K": [0.01, 0.01, 0.08, 0.29], "600 K": [0.0, 0.0, 0.06, 0.28], "900 K": [-0.02, -0.01, 0.03, 0.25]}, "conductivity_mass_in_electron_masses": {"300 K": [0.059, 0.06, 0.066, 0.12], "600 K": [0.074, 0.074, 0.078, 0.13], "900 K": [0.093, 0.094, 0.097, 0.14]}, "seebeck_mass_in_electron_masses": {"300 K": [0.85, 0.85, 0.88, 0.98], "600 K": [0.91, 0.91, 0.93, 1.0], "900 K": [0.97, 0.98, 0.98, 1.1]}, "highest_power_factor_over_relaxation_time_1e10_W_per_m_K2_s": {"300 K": 48, "600 K": 110, "900 K": 160}, "doping_at_that_power_factor_per_cm3": {"300 K": 1e+20, "600 K": 3e+20, "900 K": 6e+20}, "seebeck_coefficient_at_that_power_factor_microvolt_per_K": {"300 K": 98, "600 K": 107, "900 K": 106}, "with_a_coefficient_of_at_least_100_microvolt_per_K": {"highest_power_factor_over_relaxation_time_1e10_W_per_m_K2_s": {"300 K": 48}, "doping_at_that_power_factor_per_cm3": {"300 K": 1e+20}, "seebeck_coefficient_at_that_power_factor_microvolt_per_K": {"300 K": 101}}, "overlap_of_these_bands_eV": 0.03}, "structure": {"cell": {"a": 6.618}, "sites": [["Pb", "4a", 0, 0, 0], ["Po", "4b", 0.5, 0.5, 0.5]], "relaxed_in": "r²SCAN+rVV10", "starting_structure": "a measured one from the Crystallography Open Database"}, "ground_state": {"method": "r²SCAN+rVV10", "program": "dft", "energy_above_hull_meV_per_atom": 0, "magnetic_order": "none"}, "notes_on_the_results": {"notes": ["The bands are r²SCAN's, corrected by a fit to HSE06's own levels at 58 k-points. Near the edges the fit misses a point that is left out of it by about 2 meV, on average.", "The bands have an overlap of 0.03 eV, against an overlap of 0.03 eV in r²SCAN with spin–orbit coupling. A narrow gap or an overlap can change much with the method, and these results with it.", "Within 0.3 eV of their top, the valence bands have maxima at a point near k = (0.36, 0.36, 0.01) (12 valleys). Here k is in the reciprocal axes of the conventional cell. Valleys with a barrier of under 15 meV between them count as one.", "The undoped crystal's own electrons and holes change the coefficient by 10 μV/K or more up to 10¹⁹ per cm³ at 300 K, up to 10²⁰ at 600 K and up to 10²⁰ at 900 K, and the second set's often at heavier doping and lower temperature too. Those values hang on the overlap, and on giving electrons and holes the same relaxation time.", "The undoped values hang on the overlap, and the coefficient above all on the assumption that electrons and holes have the same relaxation time. At 900 K the two sets disagree even in its sign, so the bands alone don't settle it.", "The highest power factor is sought among the dopings of 10¹⁷ to 10²¹ per cm³ that give the coefficient the carriers' own sign, and leave the Fermi level within 0.5 eV of the overlap. At 300 K its coefficient is under 100 μV/K in size, so the carriers' own conduction of heat would leave a poor thermoelectric."]}, "run_times": {"this_property": ["r²SCAN single point, 2 runs (2 atoms): 2 s (5×5×5 k-mesh) and 2 s (8×8×8 k-mesh) on 4 vCPUs (AMD EPYC).", "r²SCAN single point with band energies, 2 runs (2 atoms, 7×7×7 k-mesh): 2 s (bands at 15 k-points) and 3 s (bands at 72 k-points) on 4 vCPUs (AMD EPYC).", "r²SCAN+SOC single point with band energies, 5 runs (2 atoms, 6×6×6 k-mesh): from 9 s (bands at 10 k-points) to 63 s (bands at 118 k-points) on 4 vCPUs, summing to 2.4 min.", "Gaussian-process model of a hybrid's correction to the bands, 3 runs: 2 s each on 4 vCPUs (AMD EPYC), summing to 6 s.", "HSE06+SOC single point with band energies, 2 runs (2 atoms, 5×5×5 k-mesh, light settings): 2.6 min (bands at 28 k-points) and 3.5 min (bands at 20 k-points) on 16 vCPUs (Intel Xeon).", "BoltzTraP2, band interpolation and Boltzmann transport (2 atoms, 4 bands, 434 irreducible k-points): 20 s on 4 vCPUs (AMD EPYC).", "BoltzTraP2, band interpolation and search for valleys (2 atoms, 4 bands, 434 irreducible k-points): 18 s on 4 vCPUs (AMD EPYC).", "Together these used 1.8 vCPU-hours."]}}